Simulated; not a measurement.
{"formula": "La3IrGa", "space_group": "C2/m", "property": "relaxed structure and formation energy", "method": {"name": "r²SCAN", "program": "our DFT code", "known_error": "On alloys and other crystals with few anions or none in our tests, it missed measured formation enthalpies by 0.05 eV per atom and volumes by 1.5% on average. Its competing phases and elements may have used any of our builds. Put on one zero, their energies agreed within 0.13 meV per atom in nine of ten, but about one magnetic run in fifty ended in another state."}, "notes": ["A learned potential took the relaxation's first steps, and DFT finished it. No distortion of lower symmetry was looked for, except any that an order of spins or orbitals brings, so the crystal may be unstable against one.", "The values with spin–orbit coupling rest on a further run, with no atom moved and the spins started along c. All the others leave it out. In our tests on six compounds, our DFT code and VASP differed by 0.01 eV per atom on average in the coupling's effect on the formation energy.", "The hull is built from a list of measured and predicted phases of these elements, in the same method. Most of those were relaxed by a learned potential and then loosely by DFT, which in a few left the potential's cell as it was.", "In our tests the cohesive energies of 22 transition metals missed by 0.4 eV per atom on average, and a compound carries its elements' errors in proportion.", "The states at the Fermi level are averaged over about 0.1 eV.", "A label such as La1 counts that element's sites, in the structure's order.", "The formation energy is relative to double hcp La, fcc Ir and α-Ga.", "Our list of phases has no other structure of this formula, so none was compared."], "caution": "Some of these results are doubtful; see the notes after them.", "values": {"formation_energy_eV_per_atom": -0.588, "energy_above_hull_meV_per_atom": 99, "cohesive_energy_eV_per_atom": 4.94, "band_gap_eV": 0.0, "states_at_fermi_level_per_eV_per_atom": 0.94, "unenhanced_sommerfeld_coefficient_mJ_per_K2_per_mol_of_atoms": 2.21, "density_g_per_cm3": 7.66, "volume_Å3_per_atom": 29.42, "magnetic_order": "ferrimagnetic", "kind_of_order_is_decided_in_this_method": false, "net_moment_μB_per_formula_unit": 0.02, "formation_energy_with_spin_orbit_eV_per_atom": -0.574, "band_gap_with_spin_orbit_eV": 0.0, "states_at_fermi_level_with_spin_orbit_per_eV_per_atom": 0.95, "dimensions_of_bonding": 3, "is_polar": false, "nearest_neighbours_Å": {"La–Ir": 2.84, "Ga–Ga": 2.93}, "neighbours": {"La1": "3 Ir (2 at 2.84 and 1 at 2.85 Å), 1 Ga at 3.26 Å and 4 La (3 at 3.64 and 1 at 3.74 Å)", "La2": "1 Ir at 2.94 Å, 3 Ga (2 at 3.22 and 1 at 3.45 Å) and 4 La (2 at 3.85 and 2 at 3.88 Å)", "La3": "3 Ir (2 at 3.08 and 1 at 3.47 Å), 4 Ga (2 at 3.27 and 2 at 3.42 Å) and 6 La at 3.64 to 3.92 Å", "Ir": "7 La (6 at 2.84 to 3.08 and 1 at 3.47 Å) and 2 Ir at 3.24 Å", "Ga": "1 Ga at 2.93 Å and 8 La at 3.22 to 3.45 Å"}, "lowest_mixture_of_other_formulas": [{"formula": "La2Ir", "space_group": "Pnma", "share_of_atoms": 0.6, "formation_energy_eV_per_atom": -0.685, "structure_is_from": "Alexandria"}, {"formula": "LaGa", "space_group": "Cmcm", "share_of_atoms": 0.4, "formation_energy_eV_per_atom": -0.69, "structure_is_from": "the Materials Project"}], "energy_above_that_mixture_meV_per_atom": 99}, "structure": {"cell": {"a": 14.933, "b": 4.558, "c": 10.167, "beta": 121.78}, "sites": [["La", "4i", 0.097, 0, 0.4432], ["La", "4i", 0.3352, 0, 0.1775], ["La", "4i", 0.3649, 0, 0.8023], ["Ir", "4i", 0.2751, 0, 0.4104], ["Ga", "4i", 0.0648, 0, 0.9308]], "relaxed_in": "r²SCAN", "before_relaxation": {"source": "a calculated one from the Alexandria database", "space_group": "C2/m", "cell": {"a": 15.017, "b": 4.535, "c": 10.297, "beta": 122.23}, "sites": [["La", "4i", 0.0974, 0, 0.4433], ["La", "4i", 0.3363, 0, 0.1812], ["La", "4i", 0.3661, 0, 0.8054], ["Ir", "4i", 0.2713, 0, 0.4045], ["Ga", "4i", 0.0678, 0, 0.9288]]}}, "notes_on_the_results": {"notes": ["Another order lies about as low in the rougher runs, and the net moment is small, so the kind of order isn't decided.", "DFT often gives a metal weak moments that the real one lacks, so this one's may not be real."]}, "run_times": {"relaxation_and_ground_state": ["The learned potential PET-MAD, first guess at the structure, which DFT may not use (10 atoms): 9 s on 4 vCPUs (AMD EPYC).", "Our DFT code, r²SCAN single point, 2 runs (10 atoms): 30 s (120 k-points, light settings) and 47 s (36 k-points, spin-polarised) on 4 vCPUs (Intel Xeon).", "Our DFT code, r²SCAN single point, 12 runs (10 atoms): from 20 s (120 k-points, spin-polarised, light settings) to 2.8 min (300 k-points, spin-polarised) on 16 vCPUs (Intel Xeon), summing to 11 min.", "Our DFT code, r²SCAN relaxation, 4 runs (10 atoms, 144 k-points): from 25 s (6 steps) to 3.1 min (spin-polarised, 11 steps) on 16 vCPUs (Intel Xeon), summing to 7.2 min.", "Our DFT code, r²SCAN single point with band energies (10 atoms, 300 k-points, bands at 232 k-points, spin-polarised): 1.9 min on 16 vCPUs (Intel Xeon).", "Our DFT code, r²SCAN single point with density of states (10 atoms, 81 k-points, 648-point k-mesh for the density of states, spin-polarised): 33 s on 16 vCPUs (Intel Xeon).", "Our DFT code, r²SCAN+SOC single point with density of states (10 atoms, 81 k-points, 648-point k-mesh for the density of states): 3.8 min on 16 vCPUs (Intel Xeon).", "Together these used 6.6 vCPU-hours."]}}